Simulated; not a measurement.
{"formula": "NbVAu", "space_group": "Cm", "property": "plasma frequency and Fermi velocity", "method": {"name": "r²SCAN", "program": "The DFT code and BoltzTraP2 26.3.1", "known_error": "In our tests on 28 metals, its plasma frequencies missed the measured ones by 13% in the median and were mostly too high, most of all in the magnets Fe and FeSn, at 1.7 and 2.6 times the measured."}, "notes": ["BoltzTraP2 interpolated the bands from 897 irreducible k-points. The sums over the Fermi surface are at 300 K, without spin–orbit coupling. The plasma frequency is Drude's, unscreened. All electrons are taken to have one mean free path λ, which isn't calculated. Correlations that make electrons heavier are left out.", "These are the figures of the magnetic order that is given, and can change much with that order.", "The remaining notes are on the crystal's structure and ground state.", "r²SCAN can give a metal moments that are too large, or that the real one lacks, and can choose the wrong order.", "r²SCAN's large moments on V made several metals' volumes over 5% too large in our tests."], "values": {"plasma_frequency_eV": 2.55, "rms_fermi_velocity_1e5_m_per_s": 2.39, "resistivity_times_mean_free_path_1e-16_ohm_m2": 19.8, "lowest_plasma_frequency_eV": 1.86, "highest_plasma_frequency_eV": 3.33, "resistivity_times_mean_free_path_along_best_axis_1e-16_ohm_m2": 12.1, "resistivity_times_mean_free_path_along_worst_axis_1e-16_ohm_m2": 34.0}, "structure": {"cell": {"a": 9.203, "b": 4.102, "c": 5.69, "beta": 114.52}, "sites": [["Nb", "2a", 0, 0, 0], ["Nb", "2a", 0.312, 0, 0.6405], ["V", "2a", 0.3173, 0, 0.1565], ["V", "2a", 0.636, 0, 0.3132], ["Au", "2a", 0.6582, 0, 0.8239], ["Au", "2a", 0.9736, 0, 0.4798]], "relaxed_in": "r²SCAN", "starting_structure": "a calculated one from the Alexandria database"}, "ground_state": {"method": "r²SCAN", "program": "dft", "energy_above_hull_meV_per_atom": 72, "magnetic_order": "antiferromagnetic"}, "notes_on_the_results": {"notes": ["The plasma frequency is 3.33 eV along b, 2.24 at 22° from [101] and 1.86 at 7° from [10−1], with a root mean square of 2.55. On their own k-mesh, these sums have 0.71 states per eV and atom at the Fermi level.", "The resistivity times λ is 12.1 × 10⁻¹⁶ Ω m² along b, 25.1 at 25° from the normal to the ab plane and 34.0 along [10−1], with a harmonic mean of 19.8."]}, "run_times": {"this_property": ["r²SCAN single point with band energies, 6 runs (12 atoms, 540 k-points, spin-polarised): from 62 s to 4.2 min (both of those: bands at 320 k-points) on 16 vCPUs, summing to 15 min.", "BoltzTraP2, band interpolation and Boltzmann transport, 3 runs (12 atoms, 18 bands): from 4 s (111 irreducible k-points) to 7 s (897 irreducible k-points) on 4 vCPUs (AMD EPYC), summing to 16 s.", "Together these used 3.9 vCPU-hours."]}}